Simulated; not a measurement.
{"material": "amorphous Si₅₈Y₃₀Sc₁₂ oxynitride with 5% N", "family": "silicate, aluminate and oxynitride glasses", "design": {"Al": 0, "Mg": 0, "Sr": 0, "La": 0, "Y": 30, "Sc": 12, "Ta": 0, "Ti": 0, "nitrogen": 5}, "nominal_atomic_percent": {"Si": 21.12, "Y": 10.92, "Sc": 4.37, "O": 60.41, "N": 3.18}, "method": "A learned potential (a NEP fitted to r²SCAN) cooled 16 melts of about 401 atoms from 3879 K at 7 K/ps in LAMMPS. Anions were kept from pairing in the melts, and any percentage of N in the name is of the anions. The densities and neighbours are the potential's, at 300 K, over the 16 that stayed amorphous. The mean coordination counts the anions around a cation, which lie within 2.75 Å of Sc, 2.1 Å of Si and 3 Å of Y, or 0.1 Å more for nitrogen. The neighbours are counted in the same way. The rest are means over small cells, which the potential quenched faster. r²SCAN in the DFT code relaxed the atoms without spin, in a cell whose volume the potential had set, and HSE06 was run on the result. A gap lies between a cell's highest filled and lowest empty levels at Γ, so tail and defect states count. The formation energy is from the elements' crystals and O₂ and N₂ molecules, with no correction. The quench is many orders of magnitude faster than any real melt's, and the glass has no hydrogen or pores, so a deposited film may be denser or lighter. This composition may crystallise, unmix or lose nitrogen when it is really melted.", "check_against_measurements": {"summary": "This method's density was compared with 56 measurements on bulk silicate, aluminate and oxynitride glasses, of which 23 were new after the potential's last refit. It was 4% low on average and 11% low at worst, in the only glass with Ta, and a change between two glasses was off by 3.7% (root mean square). Only one glass had Ti, and every one with nitrogen also had Mg, Sr, Sc, Y or La. The number density is the same quantity over the known mean mass, so it has the same errors. No deposited film was compared, and nor was any gap, formation energy or coordination number.", "properties": {"density": {"bar": "met", "least_change_taken_as_resolved": "8%"}, "number density": {"bar": "met", "least_change_taken_as_resolved": "8%"}}}, "density_g_per_cm3": {"mean": 3.424, "standard_error": 0.011}, "atoms_per_nm3": {"mean": 74.394, "standard_error": 0.247}, "mean_coordination": {"mean": 4.991, "standard_error": 0.011}, "formation_energy_ev_per_atom": {"mean": -3.168, "standard_error": 0.008}, "r2scan_gap_ev": {"mean": 4.113, "standard_error": 0.222}, "hse06_gap_ev": {"mean": 5.185, "standard_error": 0.245}, "each_glass_density_g_per_cm3": [3.402, 3.463, 3.396, 3.395, 3.444, 3.381, 3.415, 3.435, 3.464, 3.349, 3.398, 3.446, 3.363, 3.472, 3.515, 3.443], "neighbours": {"Sc": {"O": {"number": 5.486, "distance_angstrom": 2.161}, "N": {"number": 0.246, "distance_angstrom": 2.244}}, "Si": {"O": {"number": 3.668, "distance_angstrom": 1.637}, "N": {"number": 0.335, "distance_angstrom": 1.704}}, "Y": {"O": {"number": 6.371, "distance_angstrom": 2.373}, "N": {"number": 0.231, "distance_angstrom": 2.51}}}, "small_cells": {"asked": 6, "relaxed": 6, "with_hse06": 6, "whose_relaxation_ended_early": 0, "with_crystalline_order": 0}, "run_times": ["a learned potential's quench at 7 K/ps in LAMMPS, 4 melts to a run, 4 runs (398 to 401 atoms): 4,222 to 4,800 s each on 4 vCPUs (AMD EPYC).", "a learned potential's quench of 6 small cells in LAMMPS (82 atoms): 258 s on 4 vCPUs (AMD EPYC).", "r²SCAN relaxation, 6 runs (80 to 82 atoms): 28 to 106 s each on 16 vCPUs (AMD EPYC, Intel Xeon).", "r²SCAN single point, 6 runs (80 to 82 atoms): 6 to 19 s each on 16 vCPUs (AMD EPYC, Intel Xeon).", "HSE06 single point, 6 runs (80 to 82 atoms): 12 to 40 s each on 16 vCPUs (AMD EPYC, Intel Xeon)."]}